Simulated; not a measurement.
{"material": "Ge₀.₈₇₅Sn₀.₁₂₅/Si₀.₁₅₆₂₅Ge₀.₈₄₃₇₅ on Ge(001)", "family": "junctions of silicon, germanium and tin", "design": {"substrate": "Ge", "face": "001", "first": "Ge0.875Sn0.125", "second": "Si0.15625Ge0.84375"}, "junction": "Ge₀.₈₇₅Sn₀.₁₂₅/Si₀.₁₅₆₂₅Ge₀.₈₄₃₇₅ on Ge(001)", "substrate": "Ge", "face": "001", "method": "VASP 6.6.1, with our DFT code for larger cells. Each layer is strained to the substrate's lattice and relaxed in r²SCAN+rVV10. Its band edges are HSE06's, plus the shift that spin–orbit coupling gives the valence edge in r²SCAN. A superlattice of the two, relaxed in r²SCAN, lines them up. An alloy's conduction edge is the centre of its lowest unfolded valley. An alloy's valence edge comes from the centre of its cell's three top levels, split again by the standard three-band formula, with its parents' calculated splitting under this strain and the cell's own strength of spin–orbit coupling. For both layers, our DFT code then relaxed the small cell and several random ones of 256 atoms in r²SCAN+rVV10, under the same strain, and calculated their levels in HSE06. The random cells' mean edges take the place of the small cell's. They are lined up with that cell by the mean potential at their atoms. The two programs' energies are matched at the small cell's highest filled and lowest empty levels, and our DFT code's unfolded weights are scaled to match VASP's in the small cell. The superlattice, the spin–orbit shift and the structures that are shown are the small cell's. In each random cell, the top levels that the strain leaves within 0.1 eV of the highest are averaged and split again, and a valley's centre leaves out levels over 1 eV above its median.", "check_against_measurements": {"summary": "Against 19 measured junctions on (001), the barrier for holes missed by 0.10 eV on average, which passed narrowly. Most were measured by only one laboratory each, 17 have pure silicon as one side, and only three differ in tin, by up to 10%. The four barriers for electrons all join silicon to alloys with at most 35% germanium, so those in germanium-rich or tin alloys are unchecked, as are junctions of germanium with its tin alloys, the (110) face and the gaps.", "properties": {"barrier for holes": {"bar": "met", "least_change_taken_as_resolved": "0.2 eV"}, "barrier for electrons": {"bar": "missed, with only four measured junctions against the six needed, though those were 0.05 eV off on average", "least_change_taken_as_resolved": "0.2 eV"}}}, "limits": "The atoms are at rest and the interfaces abrupt. Each layer is taken as coherent and uniform, whether or not it could be grown so. This method's gaps are mostly too small, by up to about 0.3 eV in cubic III–V compounds, 0.5 in cubic II–VI ones and 0.9 in ZnO, so it can close a narrow gap that is really open. The random cells' standard errors are only from the scatter between them, and their edges aren't known to have converged with their size. A widely spread valley's centre is only a rough stand-in for a band edge, since real states lie below it. It depends a little on how the two programs' energies are matched, and on how far up its levels are counted. Alloys of very unlike anions can have partly localised states above their valence edge. The check against measurements was made without the larger cells, so it doesn't test that step.", "definition": "A barrier is the step in energy that a carrier meets in passing from the first layer into the second, as the mean of the superlattice's two interfaces. For electrons it is the second layer's conduction edge less the first's, and for holes the first layer's valence edge less the second's.", "barriers_eV": {"HSE06": {"electrons": 0.074, "holes": 0.269}, "HSE06 with spin–orbit coupling": {"electrons": 0.074, "holes": 0.326}}, "alignment_as_calculated": "of type I, with both carriers in the first layer, though its smaller barrier is near enough to zero for the method's error to change the type", "first_layer": {"material": "Ge0.875Sn0.125", "cell": "one special quasirandom structure of 32 atoms, and 4 random cells of 256 for its edges", "unstrained_a_by_Vegards_law_A": 5.761, "mean_strain_in_plane_percent": -1.93, "strain_along_growth_axis_percent": 1.65, "mean_tensile_stress_in_plane_GPa": -2.8, "mean_bond_lengths_A": {"Ge–Ge": 2.447, "Ge–Sn": 2.571, "Sn–Sn": 2.697}, "band_gap_eV": {"HSE06": 0.58, "HSE06 with spin–orbit coupling": 0.461}, "standard_errors_of_the_random_cells_mean_eV": {"valence_edge": 0.002, "conduction_edge": 0.005, "gap": 0.006}, "HSE06_valleys_above_conduction_edge_eV": {"Γ": [0.0], "L": [0.01, 0.01, 0.01, 0.01], "Δ": [0.17, 0.17, 0.5], "X": [0.35, 0.35, 0.64]}, "splitting_of_top_two_valence_bands_from_its_parents_under_this_strain_eV": 0.136, "small_cells_own_highest_level_above_the_valence_edge_eV": 0.048, "structure_before_relaxing": {"cell_A": [[7.99, 0.0, 0.0], [0.0, 7.99, 0.0], [0.0, 0.0, 11.735]], "symbols": ["Ge", "Ge", "Ge", "Ge", "Ge", "Ge", "Ge", "Ge", "Ge", "Ge", "Ge", "Ge", "Ge", "Ge", "Ge", "Ge", "Ge", "Ge", "Ge", "Sn", "Ge", "Sn", "Ge", "Sn", "Ge", "Ge", "Ge", "Ge", "Ge", "Ge", "Sn", "Ge"], "positions_A": [[0.0, 0.0, 0.733], [1.998, 0.0, 2.2], [1.998, 1.998, 3.667], [0.0, 1.998, 5.134], [0.0, 0.0, 6.601], [1.998, 0.0, 8.068], [1.998, 1.998, 9.534], [0.0, 1.998, 11.001], [0.0, 3.995, 0.733], [1.998, 3.995, 2.2], [1.998, 5.993, 3.667], [0.0, 5.993, 5.134], [0.0, 3.995, 6.601], [1.998, 3.995, 8.068], [1.998, 5.993, 9.534], [0.0, 5.993, 11.001], [3.995, 0.0, 0.733], [5.993, 0.0, 2.2], [5.993, 1.998, 3.667], [3.995, 1.998, 5.134], [3.995, 0.0, 6.601], [5.993, 0.0, 8.068], [5.993, 1.998, 9.534], [3.995, 1.998, 11.001], [3.995, 3.995, 0.733], [5.993, 3.995, 2.2], [5.993, 5.993, 3.667], [3.995, 5.993, 5.134], [3.995, 3.995, 6.601], [5.993, 3.995, 8.068], [5.993, 5.993, 9.534], [3.995, 5.993, 11.001]]}, "structure_after_relaxing": {"cell_A": [[7.99, 0.0, 0.0], [0.0, 7.99, 0.0], [0.0, 0.0, 11.712]], "symbols": ["Ge", "Ge", "Ge", "Ge", "Ge", "Ge", "Ge", "Ge", "Ge", "Ge", "Ge", "Ge", "Ge", "Ge", "Ge", "Ge", "Ge", "Ge", "Ge", "Sn", "Ge", "Sn", "Ge", "Sn", "Ge", "Ge", "Ge", "Ge", "Ge", "Ge", "Sn", "Ge"], "positions_A": [[0.02, 0.006, 0.732], [1.967, -0.015, 2.223], [1.915, 2.012, 3.563], [0.033, 2.015, 5.069], [0.098, -0.003, 6.455], [1.953, -0.037, 8.044], [1.918, 1.993, 9.43], [0.024, 2.018, 10.984], [0.035, 3.998, 0.75], [1.966, 4.008, 2.219], [1.982, 5.972, 3.661], [0.018, 5.975, 5.095], [0.021, 4.0, 6.54], [1.968, 4.025, 8.056], [1.974, 5.991, 9.549], [0.099, 5.985, 11.084], [3.979, -0.062, 0.837], [6.026, -0.032, 2.197], [6.079, 1.995, 3.583], [3.969, 2.009, 5.083], [3.879, -0.085, 6.565], [6.019, 0.05, 7.967], [6.087, 2.092, 9.501], [3.985, 2.011, 10.991], [3.965, 4.057, 0.856], [6.026, 4.023, 2.197], [6.011, 5.99, 3.683], [3.978, 5.966, 5.108], [3.983, 4.06, 6.649], [6.031, 3.966, 7.98], [5.994, 5.922, 9.635], [3.88, 5.98, 11.099]]}}, "second_layer": {"material": "Si0.15625Ge0.84375", "cell": "one special quasirandom structure of 32 atoms, and 4 random cells of 256 for its edges", "unstrained_a_by_Vegards_law_A": 5.616, "mean_strain_in_plane_percent": 0.61, "strain_along_growth_axis_percent": -0.6, "mean_tensile_stress_in_plane_GPa": 1.0, "mean_bond_lengths_A": {"Ge–Ge": 2.449, "Si–Ge": 2.409, "Si–Si": 2.371}, "band_gap_eV": {"HSE06": 0.923, "HSE06 with spin–orbit coupling": 0.861}, "standard_errors_of_the_random_cells_mean_eV": {"valence_edge": 0.001, "conduction_edge": 0.001, "gap": 0.002}, "HSE06_valleys_above_conduction_edge_eV": {"L": [0.0, 0.0, 0.0, 0.0], "Δ": [0.1, 0.1, 0.01], "X": [0.27, 0.27, 0.19], "Γ": [0.33]}, "splitting_of_top_two_valence_bands_from_its_parents_under_this_strain_eV": 0.058, "small_cells_own_highest_level_above_the_valence_edge_eV": 0.004, "structure_before_relaxing": {"cell_A": [[7.99, 0.0, 0.0], [0.0, 7.99, 0.0], [0.0, 0.0, 11.168]], "symbols": ["Si", "Ge", "Ge", "Ge", "Si", "Ge", "Ge", "Ge", "Ge", "Ge", "Ge", "Ge", "Si", "Ge", "Ge", "Ge", "Ge", "Ge", "Si", "Si", "Ge", "Ge", "Ge", "Ge", "Ge", "Ge", "Ge", "Ge", "Ge", "Ge", "Ge", "Ge"], "positions_A": [[0.0, 0.0, 0.698], [1.998, 0.0, 2.094], [1.998, 1.998, 3.49], [0.0, 1.998, 4.886], [0.0, 0.0, 6.282], [1.998, 0.0, 7.678], [1.998, 1.998, 9.074], [0.0, 1.998, 10.47], [0.0, 3.995, 0.698], [1.998, 3.995, 2.094], [1.998, 5.993, 3.49], [0.0, 5.993, 4.886], [0.0, 3.995, 6.282], [1.998, 3.995, 7.678], [1.998, 5.993, 9.074], [0.0, 5.993, 10.47], [3.995, 0.0, 0.698], [5.993, 0.0, 2.094], [5.993, 1.998, 3.49], [3.995, 1.998, 4.886], [3.995, 0.0, 6.282], [5.993, 0.0, 7.678], [5.993, 1.998, 9.074], [3.995, 1.998, 10.47], [3.995, 3.995, 0.698], [5.993, 3.995, 2.094], [5.993, 5.993, 3.49], [3.995, 5.993, 4.886], [3.995, 3.995, 6.282], [5.993, 3.995, 7.678], [5.993, 5.993, 9.074], [3.995, 5.993, 10.47]]}, "structure_after_relaxing": {"cell_A": [[7.99, 0.0, 0.0], [0.0, 7.99, 0.0], [0.0, 0.0, 11.165]], "symbols": ["Si", "Ge", "Ge", "Ge", "Si", "Ge", "Ge", "Ge", "Ge", "Ge", "Ge", "Ge", "Si", "Ge", "Ge", "Ge", "Ge", "Ge", "Si", "Si", "Ge", "Ge", "Ge", "Ge", "Ge", "Ge", "Ge", "Ge", "Ge", "Ge", "Ge", "Ge"], "positions_A": [[-0.005, 0.009, 0.712], [1.97, 0.006, 2.082], [2.013, 1.993, 3.518], [-0.028, 1.998, 4.908], [-0.004, 0.005, 6.274], [1.973, 0.009, 7.64], [1.983, 1.993, 9.065], [-0.0, 1.969, 10.492], [-0.005, 3.986, 0.712], [1.997, 3.99, 2.106], [1.984, 5.998, 3.495], [-0.001, 5.993, 4.932], [-0.004, 3.99, 6.275], [1.969, 3.986, 7.647], [1.987, 5.997, 9.059], [-0.005, 6.021, 10.498], [4.0, 0.004, 0.703], [6.02, 0.032, 2.107], [5.979, 1.993, 3.517], [4.022, 1.993, 4.856], [4.001, 0.032, 6.251], [6.018, 0.004, 7.647], [6.007, 1.993, 9.065], [3.995, 1.997, 10.453], [3.999, 3.991, 0.703], [5.992, 3.963, 2.129], [6.006, 5.997, 3.495], [3.996, 5.997, 4.877], [4.0, 3.963, 6.251], [6.022, 3.991, 7.654], [6.003, 5.997, 9.059], [3.999, 5.993, 10.459]]}}, "superlattice_before_relaxing": {"cell_A": [[7.99, 0.0, 0.0], [0.0, 7.99, 0.0], [0.0, 0.0, 34.315]], "symbols": ["Ge", "Ge", "Ge", "Ge", "Ge", "Ge", "Ge", "Ge", "Ge", "Ge", "Ge", "Ge", "Ge", "Ge", "Ge", "Ge", "Ge", "Ge", "Ge", "Sn", "Ge", "Sn", "Ge", "Sn", "Ge", "Ge", "Ge", "Ge", "Ge", "Ge", "Sn", "Ge", "Ge", "Ge", "Ge", "Ge", "Ge", "Ge", "Ge", "Ge", "Ge", "Ge", "Ge", "Sn", "Ge", "Ge", "Ge", "Ge", "Si", "Ge", "Ge", "Ge", "Si", "Ge", "Ge", "Ge", "Ge", "Ge", "Ge", "Ge", "Si", "Ge", "Ge", "Ge", "Ge", "Ge", "Si", "Si", "Ge", "Ge", "Ge", "Ge", "Ge", "Ge", "Ge", "Ge", "Ge", "Ge", "Ge", "Ge", "Si", "Ge", "Ge", "Ge", "Ge", "Ge", "Ge", "Ge", "Ge", "Ge", "Si", "Si", "Ge", "Ge", "Ge", "Ge"], "positions_A": [[0.02, 0.006, 0.732], [1.967, 7.975, 2.223], [1.915, 2.012, 3.563], [0.033, 2.015, 5.069], [0.098, 7.987, 6.455], [1.953, 7.953, 8.044], [1.918, 1.993, 9.43], [0.024, 2.018, 10.984], [0.035, 3.998, 0.75], [1.966, 4.008, 2.219], [1.982, 5.972, 3.661], [0.018, 5.975, 5.095], [0.021, 4.0, 6.54], [1.968, 4.025, 8.056], [1.974, 5.991, 9.549], [0.099, 5.985, 11.084], [3.979, 7.928, 0.837], [6.026, 7.958, 2.197], [6.079, 1.995, 3.583], [3.969, 2.009, 5.083], [3.879, 7.906, 6.565], [6.019, 0.05, 7.967], [6.087, 2.092, 9.501], [3.985, 2.011, 10.991], [3.965, 4.057, 0.856], [6.026, 4.023, 2.197], [6.011, 5.99, 3.683], [3.978, 5.966, 5.108], [3.983, 4.06, 6.649], [6.031, 3.966, 7.98], [5.994, 5.922, 9.635], [3.88, 5.98, 11.099], [0.02, 0.006, 12.444], [1.967, 7.975, 13.934], [1.915, 2.012, 15.275], [0.033, 2.015, 16.781], [0.035, 3.998, 12.461], [1.966, 4.008, 13.93], [1.982, 5.972, 15.373], [0.018, 5.975, 16.807], [3.979, 7.928, 12.548], [6.026, 7.958, 13.908], [6.079, 1.995, 15.295], [3.969, 2.009, 16.795], [3.965, 4.057, 12.567], [6.026, 4.023, 13.908], [6.011, 5.99, 15.394], [3.978, 5.966, 16.82], [7.985, 0.009, 18.279], [1.97, 0.006, 19.649], [2.013, 1.993, 21.085], [7.963, 1.998, 22.475], [7.986, 0.005, 23.842], [1.973, 0.009, 25.208], [1.983, 1.993, 26.632], [7.99, 1.969, 28.059], [7.985, 3.986, 18.279], [1.997, 3.99, 19.673], [1.984, 5.998, 21.062], [7.989, 5.993, 22.499], [7.986, 3.99, 23.842], [1.969, 3.986, 25.214], [1.987, 5.997, 26.626], [7.986, 6.021, 28.065], [4.0, 0.004, 18.27], [6.02, 0.032, 19.674], [5.979, 1.993, 21.084], [4.022, 1.993, 22.424], [4.001, 0.032, 23.818], [6.018, 0.004, 25.214], [6.007, 1.993, 26.633], [3.995, 1.997, 28.02], [3.999, 3.991, 18.27], [5.992, 3.963, 19.697], [6.006, 5.997, 21.062], [3.996, 5.997, 22.445], [4.0, 3.963, 23.819], [6.022, 3.991, 25.221], [6.003, 5.997, 26.626], [3.999, 5.993, 28.026], [7.985, 0.009, 29.444], [1.97, 0.006, 30.814], [2.013, 1.993, 32.25], [7.963, 1.998, 33.64], [7.985, 3.986, 29.444], [1.997, 3.99, 30.838], [1.984, 5.998, 32.227], [7.989, 5.993, 33.664], [4.0, 0.004, 29.435], [6.02, 0.032, 30.839], [5.979, 1.993, 32.249], [4.022, 1.993, 33.588], [3.999, 3.991, 29.435], [5.992, 3.963, 30.862], [6.006, 5.997, 32.227], [3.996, 5.997, 33.61]]}, "superlattice_after_relaxing": {"cell_A": [[7.99, 0.0, 0.0], [0.0, 7.99, 0.0], [0.0, 0.0, 34.315]], "symbols": ["Ge", "Ge", "Ge", "Ge", "Ge", "Ge", "Ge", "Ge", "Ge", "Ge", "Ge", "Ge", "Ge", "Ge", "Ge", "Ge", "Ge", "Ge", "Ge", "Sn", "Ge", "Sn", "Ge", "Sn", "Ge", "Ge", "Ge", "Ge", "Ge", "Ge", "Sn", "Ge", "Ge", "Ge", "Ge", "Ge", "Ge", "Ge", "Ge", "Ge", "Ge", "Ge", "Ge", "Sn", "Ge", "Ge", "Ge", "Ge", "Si", "Ge", "Ge", "Ge", "Si", "Ge", "Ge", "Ge", "Ge", "Ge", "Ge", "Ge", "Si", "Ge", "Ge", "Ge", "Ge", "Ge", "Si", "Si", "Ge", "Ge", "Ge", "Ge", "Ge", "Ge", "Ge", "Ge", "Ge", "Ge", "Ge", "Ge", "Si", "Ge", "Ge", "Ge", "Ge", "Ge", "Ge", "Ge", "Ge", "Ge", "Si", "Si", "Ge", "Ge", "Ge", "Ge"], "positions_A": [[-0.009, -0.027, 0.767], [1.991, 7.973, 2.176], [1.914, 2.024, 3.508], [0.05, 2.017, 5.053], [0.105, 7.975, 6.424], [1.949, 7.95, 8.032], [1.915, 1.995, 9.414], [0.028, 2.022, 10.973], [-0.021, 4.016, 0.745], [1.991, 4.008, 2.119], [2.018, 5.96, 3.604], [0.028, 5.969, 5.035], [0.027, 4.008, 6.515], [1.964, 4.027, 8.042], [1.973, 5.988, 9.536], [0.104, 5.981, 11.074], [4.01, 8.021, 0.775], [6.006, 7.974, 2.212], [6.081, 1.994, 3.603], [3.951, 2.012, 5.065], [3.87, 7.909, 6.55], [6.02, 0.049, 7.946], [6.088, 2.095, 9.488], [3.979, 2.019, 10.984], [4.019, 3.961, 0.742], [6.002, 4.002, 2.203], [5.978, 5.985, 3.665], [3.971, 5.961, 5.106], [3.978, 4.056, 6.641], [6.034, 3.969, 7.962], [5.989, 5.92, 9.63], [3.869, 5.972, 11.097], [0.023, 0.008, 12.424], [1.96, 7.982, 13.928], [1.904, 1.982, 15.325], [-0.022, 1.963, 16.796], [0.048, 3.997, 12.462], [1.951, 4.007, 13.988], [1.964, 6.011, 15.409], [-0.015, 6.026, 16.855], [3.97, 7.928, 12.535], [6.027, 7.957, 13.874], [6.081, 1.992, 15.248], [4.013, 1.995, 16.787], [3.945, 4.057, 12.587], [6.033, 4.031, 13.89], [6.025, 6.001, 15.368], [4.009, 6.001, 16.791], [7.974, 0.016, 18.23], [1.953, -0.008, 19.633], [2.016, 1.996, 21.059], [7.966, 1.999, 22.464], [7.989, 0.015, 23.853], [1.977, 0.012, 25.219], [1.986, 1.994, 26.65], [7.994, 1.97, 28.085], [7.976, 3.978, 18.219], [1.979, 4.007, 19.651], [1.958, 5.998, 21.068], [7.993, 5.993, 22.534], [7.99, 3.982, 23.854], [1.972, 3.983, 25.226], [1.988, 5.996, 26.639], [7.989, 6.018, 28.092], [4.011, -0.084, 18.302], [6.038, 0.017, 19.676], [5.979, 1.996, 21.069], [4.022, 1.995, 22.414], [4.001, 0.032, 23.816], [6.018, 0.007, 25.225], [6.008, 1.993, 26.651], [3.996, 1.997, 28.037], [4.009, 4.084, 18.293], [6.012, 3.982, 19.692], [6.033, 5.997, 21.081], [3.994, 5.997, 22.433], [4.0, 3.965, 23.818], [6.022, 3.988, 25.231], [6.006, 5.996, 26.641], [4.0, 5.991, 28.044], [7.99, 0.008, 29.477], [1.98, 0.006, 30.851], [2.024, 1.987, 32.305], [7.957, 1.989, 33.673], [7.988, 3.984, 29.485], [2.01, 3.984, 30.88], [2.007, 5.998, 32.267], [7.98, 5.995, 33.645], [3.998, 0.006, 29.452], [6.012, 0.035, 30.861], [5.971, 1.984, 32.291], [4.031, 1.984, 33.664], [4.0, 3.986, 29.457], [5.983, 3.957, 30.897], [5.985, 6.002, 32.248], [4.008, 6.004, 33.685]]}, "run_times": ["r²SCAN+rVV10 relaxation of the 32-atom cell in our DFT code, 2 runs (32 atoms): 19 to 24 s each on 16 vCPUs (AMD EPYC, Intel Xeon).", "HSE06 levels of the 32-atom cell in our DFT code, 2 runs (32 atoms): 27 to 31 s each on 16 vCPUs (AMD EPYC, Intel Xeon).", "r²SCAN+rVV10 relaxation of a random cell of 256 atoms in our DFT code, 8 runs (256 atoms): 131 to 317 s each on 32 vCPUs (AMD EPYC, Intel Xeon).", "HSE06 levels of a random cell of 256 atoms in our DFT code, 4 runs (256 atoms): 26 to 32 s each on one H200.", "HSE06 levels of a random cell of 256 atoms in our DFT code, 4 runs (256 atoms): 24 to 30 s each on one H100."]}